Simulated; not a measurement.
{"formula": "NiCr3P6Te2O24", "space_group": "P1", "property": "Bader charges", "method": {"name": "r²SCAN+U (U = 2.4 eV on Ni and 1 eV on Cr), with Bader's analysis of the density", "program": "our DFT code", "known_error": "In our tests on over 100 crystals, our DFT code's and VASP's mean charges of an element differed by 0.01 e in the median, and by about 0.3 e at most, in perchlorates, where our DFT code's match a calculation with all the electrons."}, "notes": ["Sites are numbered by element in the order of the structure's list, and are given only where an element's atoms differ by 0.05 e or more.", "A Bader charge is not an oxidation state: in a salt it's usually smaller, and in an alloy it also counts how the atoms share the space.", "Our own script averages the atoms' charges, and gives any maximum of the density on a bond between two like atoms of a non-metal or metalloid to those atoms.", "The values leave out spin–orbit coupling.", "The remaining notes are on the crystal's structure and ground state.", "In our tests on oxides, the gap in r²SCAN with a U missed measured ones by 0.5 eV on average, and was about as often too wide as too narrow.", "With spin–orbit coupling a gap in r²SCAN+U is usually too narrow, so it needn't be nearer the real one than the gap without.", "r²SCAN+U can choose the wrong magnetic order, or give one to a crystal that really has none."], "caution": "The crystal's structure or ground state is in some doubt; see the notes after the results.", "structure": {"cell": {"a": 8.428, "b": 8.441, "c": 8.728, "alpha": 61.32, "beta": 62.02, "gamma": 60.13}, "sites": [["Ni", "1a", 0, 0, 0], ["Cr", "1a", 0.2911, 0.3028, 0.1046], ["Cr", "1a", 0.5023, 0.5091, 0.4824], ["Cr", "1a", 0.7999, 0.7982, 0.5891], ["P", "1a", 0.1299, 0.691, 0.7733], ["P", "1a", 0.1868, 0.6121, 0.2889], ["P", "1a", 0.4138, 0.1146, 0.7849], ["P", "1a", 0.6027, 0.9144, 0.2845], ["P", "1a", 0.6921, 0.4092, 0.7754], ["P", "1a", 0.9037, 0.2018, 0.2738], ["Te", "1a", 0.1337, 0.1391, 0.5922], ["Te", "1a", 0.6603, 0.6415, 0.0678], ["O", "1a", 0.0444, 0.258, 0.2851], ["O", "1a", 0.0632, 0.9091, 0.7724], ["O", "1a", 0.1394, 0.5521, 0.9618], ["O", "1a", 0.1765, 0.7639, 0.1061], ["O", "1a", 0.258, 0.0631, 0.7721], ["O", "1a", 0.2586, 0.4065, 0.2815], ["O", "1a", 0.3222, 0.6723, 0.6264], ["O", "1a", 0.3362, 0.1469, 0.965], ["O", "1a", 0.341, 0.6211, 0.3321], ["O", "1a", 0.3995, 0.0584, 0.283], ["O", "1a", 0.4299, 0.2873, 0.6161], ["O", "1a", 0.5441, 0.3397, 0.9438], ["O", "1a", 0.5971, 0.9344, 0.7808], ["O", "1a", 0.6056, 0.7201, 0.283], ["O", "1a", 0.6182, 0.8718, 0.467], ["O", "1a", 0.6919, 0.4278, 0.5944], ["O", "1a", 0.7008, 0.3879, 0.2828], ["O", "1a", 0.7012, 0.5834, 0.7813], ["O", "1a", 0.7579, 0.9614, 0.1134], ["O", "1a", 0.8644, 0.0345, 0.4407], ["O", "1a", 0.9064, 0.2465, 0.7782], ["O", "1a", 0.9513, 0.1934, 0.0896], ["O", "1a", 0.9728, 0.694, 0.7327], ["O", "1a", 0.9979, 0.6327, 0.4451]], "relaxed_in": "r²SCAN+U (U = 2.4 eV on Ni and 1 eV on Cr)", "starting_structure": "a calculated one from the Alexandria database"}, "values": {"mean_charges_e": {"Ni": 1.44, "Cr": 2.02, "P": 3.88, "Te": 2.18, "O": -1.46}, "charges_of_unlike_sites_e": {"Te1": 2.5, "Te2": 1.87, "O1": -1.47, "O2": -1.38, "O3": -1.5, "O4": -1.51, "O5": -1.38, "O6": -1.46, "O7": -1.49, "O8": -1.5, "O9": -1.43, "O10": -1.47, "O11": -1.5, "O12": -1.51, "O13": -1.47, "O14": -1.37, "O15": -1.49, "O16": -1.5, "O17": -1.37, "O18": -1.46, "O19": -1.52, "O20": -1.51, "O21": -1.37, "O22": -1.51, "O23": -1.49, "O24": -1.48}, "mean_basin_volumes_Å3": {"Ni": 8.9, "Cr": 7.7, "P": 2.9, "Te": 20.0, "O": 15.0}}, "ground_state": {"method": "r²SCAN+U", "program": "our DFT code", "energy_above_hull_meV_per_atom": 92, "magnetic_order": "ferrimagnetic", "kind_of_order_is_decided_in_this_method": false}, "notes_on_the_results": {"notes": ["The remaining notes are on the crystal's structure and ground state.", "The crystal's relaxation moved far from the starting structure.", "The crystal's relaxation began in space group R3 with 36 atoms in the primitive cell, and didn't keep that symmetry.", "The magnetic order is undecided, since the lowest states are too close to rank with confidence.", "The ground state's band edges weren't searched for again with spin–orbit coupling, so its gap with that may be too wide."]}, "run_times": {"this_property": ["Our DFT code, r²SCAN+U single point with Bader charges (36 atoms, 108 k-points, spin-polarised): 4.0 min on 16 vCPUs (AMD EPYC)."]}}